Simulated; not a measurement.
{"series": "On SrF₂(111), one Sr atom takes one Br after another", "what_changes": "their number", "about": "These values are gathered from the members' own records, and the series may have further members that aren't given here. A pair of members is compared in the methods that have both. The methods disagree on it if two put it in opposite orders, each by more than any stated margin, and it's otherwise too close to tell if one is within that margin. Signs are counted likewise. A percentage is null where the mean size is within the margin. Agreement between methods doesn't show that they're right.", "quantities": [{"quantity": "the energy to take up the last ligand from its acid, in eV", "methods_and_checks": ["A model of a step in thermal atomic layer etching. Materials and reagents are varied systematically, so this pair needn't be a known or workable etch. Each value is the energy of its equation's right side less the left, so a large positive one is a very unfavourable step. What isn't in square brackets is a gas. Each gas is the one written molecule, though some would condense or form dimers, as those of Al and Ga do strongly. Plane-wave PAW DFT, with no zero-point terms. Learned potentials proposed the structures, r²SCAN+rVV10 converged them, and any other method is a single point on those. RPBE has no dispersion term, so can put a state that dispersion binds, as it does a large adsorbed molecule, far too high. This sort missed our check against the temperatures at which chlorosilanes and TiCl₄ begin to etch fluoride powders, which tests only an order. Over 17 cases, the energy of an atom's whole removal from one flat face in r²SCAN+rVV10 put 28 of 38 like pairs (74%) in the measured order, where the mark was 75% and chance gives 50%. Those cases rest on seven slabs, and no other ligand or sort of surface was tested. With two or more ligands on the atom, one search alone can miss a far lower form. "], "members": [{"member": "1", "note": "[surface] + HBr → [Sr with 1 Br] + HF.", "r²SCAN+rVV10": -0.31, "HSE06-D3(BJ)": -0.5, "rev-vdW-DF2": -0.19, "RPBE": -0.07, "ωB97M-V": -0.34}, {"member": "2", "note": "[Sr with 1 Br] + HBr → [Sr with 2 Br] + HF.", "r²SCAN+rVV10": -0.16, "HSE06-D3(BJ)": -0.36, "rev-vdW-DF2": -0.06, "RPBE": 0.07, "ωB97M-V": -0.2}], "agreement": {"margin": 0.03, "all methods but RPBE": {"on_each_member's_sign": {"agree": 2, "disagree": 0}, "on_each_pair's_order": {"agree": 1, "disagree": 0}}, "all methods": {"on_each_member's_sign": {"agree": 1, "disagree": 1}, "on_each_pair's_order": {"agree": 1, "disagree": 0}}, "HSE06-D3(BJ) against r²SCAN+rVV10": {"on_each_member's_sign": {"agree": 2, "disagree": 0}, "on_each_pair's_order": {"agree": 1, "disagree": 0}, "mean_difference": -0.195, "mean_absolute_difference_as_percent_of_the_mean_size": 83.0, "mean_absolute_difference_in_changes_between_members_as_percent_of_their_mean_size": 6.7}, "rev-vdW-DF2 against r²SCAN+rVV10": {"on_each_member's_sign": {"agree": 2, "disagree": 0}, "on_each_pair's_order": {"agree": 1, "disagree": 0}, "mean_difference": 0.11, "mean_absolute_difference_as_percent_of_the_mean_size": 46.8, "mean_absolute_difference_in_changes_between_members_as_percent_of_their_mean_size": 13.3}, "ωB97M-V against r²SCAN+rVV10": {"on_each_member's_sign": {"agree": 2, "disagree": 0}, "on_each_pair's_order": {"agree": 1, "disagree": 0}, "mean_difference": -0.035, "mean_absolute_difference_as_percent_of_the_mean_size": 14.9, "mean_absolute_difference_in_changes_between_members_as_percent_of_their_mean_size": 6.7}, "RPBE against r²SCAN+rVV10": {"on_each_member's_sign": {"agree": 1, "disagree": 1}, "on_each_pair's_order": {"agree": 1, "disagree": 0}, "mean_difference": 0.235, "mean_absolute_difference_as_percent_of_the_mean_size": 100.0, "mean_absolute_difference_in_changes_between_members_as_percent_of_their_mean_size": 6.7}}}, {"quantity": "the energy for the atom to leave with its ligands, in eV", "methods_and_checks": ["A model of a step in thermal atomic layer etching. Materials and reagents are varied systematically, so this pair needn't be a known or workable etch. Each value is the energy of its equation's right side less the left, so a large positive one is a very unfavourable step. What isn't in square brackets is a gas. Each gas is the one written molecule, though some would condense or form dimers, as those of Al and Ga do strongly. Plane-wave PAW DFT, with no zero-point terms. Learned potentials proposed the structures, r²SCAN+rVV10 converged them, and any other method is a single point on those. RPBE has no dispersion term, so can put a state that dispersion binds, as it does a large adsorbed molecule, far too high. This sort missed our check against the temperatures at which chlorosilanes and TiCl₄ begin to etch fluoride powders, which tests only an order. Over 17 cases, the energy of an atom's whole removal from one flat face in r²SCAN+rVV10 put 28 of 38 like pairs (74%) in the measured order, where the mark was 75% and chance gives 50%. Those cases rest on seven slabs, and no other ligand or sort of surface was tested. With two or more ligands on the atom, one search alone can miss a far lower form. "], "members": [{"member": "1", "note": "[Sr with 1 Br] → [vacancy] + SrFBr.", "r²SCAN+rVV10": 6.64, "HSE06-D3(BJ)": 6.62, "rev-vdW-DF2": 6.08, "RPBE": 4.74, "ωB97M-V": 6.72}, {"member": "2", "note": "[Sr with 2 Br] → [vacancy] + SrBr₂.", "r²SCAN+rVV10": 6.45, "HSE06-D3(BJ)": 6.55, "rev-vdW-DF2": 5.91, "RPBE": 4.41, "ωB97M-V": 6.53}], "agreement": {"margin": 0.03, "all methods but RPBE": {"on_each_member's_sign": {"agree": 2, "disagree": 0}, "on_each_pair's_order": {"agree": 1, "disagree": 0}}, "all methods": {"on_each_member's_sign": {"agree": 2, "disagree": 0}, "on_each_pair's_order": {"agree": 1, "disagree": 0}}, "HSE06-D3(BJ) against r²SCAN+rVV10": {"on_each_member's_sign": {"agree": 2, "disagree": 0}, "on_each_pair's_order": {"agree": 1, "disagree": 0}, "mean_difference": 0.04, "mean_absolute_difference_as_percent_of_the_mean_size": 0.9, "mean_absolute_difference_in_changes_between_members_as_percent_of_their_mean_size": 63.2}, "rev-vdW-DF2 against r²SCAN+rVV10": {"on_each_member's_sign": {"agree": 2, "disagree": 0}, "on_each_pair's_order": {"agree": 1, "disagree": 0}, "mean_difference": -0.55, "mean_absolute_difference_as_percent_of_the_mean_size": 8.4, "mean_absolute_difference_in_changes_between_members_as_percent_of_their_mean_size": 10.5}, "ωB97M-V against r²SCAN+rVV10": {"on_each_member's_sign": {"agree": 2, "disagree": 0}, "on_each_pair's_order": {"agree": 1, "disagree": 0}, "mean_difference": 0.08, "mean_absolute_difference_as_percent_of_the_mean_size": 1.2, "mean_absolute_difference_in_changes_between_members_as_percent_of_their_mean_size": 0.0}, "RPBE against r²SCAN+rVV10": {"on_each_member's_sign": {"agree": 2, "disagree": 0}, "on_each_pair's_order": {"agree": 1, "disagree": 0}, "mean_difference": -1.97, "mean_absolute_difference_as_percent_of_the_mean_size": 30.1, "mean_absolute_difference_in_changes_between_members_as_percent_of_their_mean_size": 73.7}}}, {"quantity": "the energy of the whole removal from this site, in eV", "methods_and_checks": ["A model of a step in thermal atomic layer etching. Materials and reagents are varied systematically, so this pair needn't be a known or workable etch. Each value is the energy of its equation's right side less the left, so a large positive one is a very unfavourable step. What isn't in square brackets is a gas. Each gas is the one written molecule, though some would condense or form dimers, as those of Al and Ga do strongly. Plane-wave PAW DFT, with no zero-point terms. Learned potentials proposed the structures, r²SCAN+rVV10 converged them, and any other method is a single point on those. RPBE has no dispersion term, so can put a state that dispersion binds, as it does a large adsorbed molecule, far too high. This sort missed our check against the temperatures at which chlorosilanes and TiCl₄ begin to etch fluoride powders, which tests only an order. Over 17 cases, the energy of an atom's whole removal from one flat face in r²SCAN+rVV10 put 28 of 38 like pairs (74%) in the measured order, where the mark was 75% and chance gives 50%. Those cases rest on seven slabs, and no other ligand or sort of surface was tested. With two or more ligands on the atom, one search alone can miss a far lower form. "], "members": [{"member": "1", "note": "[surface] + HBr → [vacancy] + SrFBr + HF.", "r²SCAN+rVV10": 6.33, "HSE06-D3(BJ)": 6.12, "rev-vdW-DF2": 5.88, "RPBE": 4.68, "ωB97M-V": 6.38}, {"member": "2", "note": "[surface] + 2 HBr → [vacancy] + SrBr₂ + 2 HF.", "r²SCAN+rVV10": 5.98, "HSE06-D3(BJ)": 5.69, "rev-vdW-DF2": 5.66, "RPBE": 4.41, "ωB97M-V": 5.99}], "agreement": {"margin": 0.03, "all methods but RPBE": {"on_each_member's_sign": {"agree": 2, "disagree": 0}, "on_each_pair's_order": {"agree": 1, "disagree": 0}}, "all methods": {"on_each_member's_sign": {"agree": 2, "disagree": 0}, "on_each_pair's_order": {"agree": 1, "disagree": 0}}, "HSE06-D3(BJ) against r²SCAN+rVV10": {"on_each_member's_sign": {"agree": 2, "disagree": 0}, "on_each_pair's_order": {"agree": 1, "disagree": 0}, "mean_difference": -0.25, "mean_absolute_difference_as_percent_of_the_mean_size": 4.1, "mean_absolute_difference_in_changes_between_members_as_percent_of_their_mean_size": 22.9}, "rev-vdW-DF2 against r²SCAN+rVV10": {"on_each_member's_sign": {"agree": 2, "disagree": 0}, "on_each_pair's_order": {"agree": 1, "disagree": 0}, "mean_difference": -0.385, "mean_absolute_difference_as_percent_of_the_mean_size": 6.3, "mean_absolute_difference_in_changes_between_members_as_percent_of_their_mean_size": 37.1}, "ωB97M-V against r²SCAN+rVV10": {"on_each_member's_sign": {"agree": 2, "disagree": 0}, "on_each_pair's_order": {"agree": 1, "disagree": 0}, "mean_difference": 0.03, "mean_absolute_difference_as_percent_of_the_mean_size": 0.5, "mean_absolute_difference_in_changes_between_members_as_percent_of_their_mean_size": 11.4}, "RPBE against r²SCAN+rVV10": {"on_each_member's_sign": {"agree": 2, "disagree": 0}, "on_each_pair's_order": {"agree": 1, "disagree": 0}, "mean_difference": -1.61, "mean_absolute_difference_as_percent_of_the_mean_size": 26.2, "mean_absolute_difference_in_changes_between_members_as_percent_of_their_mean_size": 22.9}}}, {"quantity": "the energy of the whole removal from the bulk crystal, in eV", "methods_and_checks": ["A model of a step in thermal atomic layer etching. Materials and reagents are varied systematically, so this pair needn't be a known or workable etch. Each value is the energy of its equation's right side less the left, so a large positive one is a very unfavourable step. What isn't in square brackets is a gas. Each gas is the one written molecule, though some would condense or form dimers, as those of Al and Ga do strongly. Plane-wave PAW DFT, with no zero-point terms. Learned potentials proposed the structures, r²SCAN+rVV10 converged them, and any other method is a single point on those. RPBE has no dispersion term, so can put a state that dispersion binds, as it does a large adsorbed molecule, far too high. This sort missed our check against the temperatures at which chlorosilanes and TiCl₄ begin to etch fluoride powders, which tests only an order. Over 17 cases, the energy of an atom's whole removal from one flat face in r²SCAN+rVV10 put 28 of 38 like pairs (74%) in the measured order, where the mark was 75% and chance gives 50%. Those cases rest on seven slabs, and no other ligand or sort of surface was tested. With two or more ligands on the atom, one search alone can miss a far lower form. "], "members": [{"member": "1", "note": "[Sr's share of the crystal] + HBr → SrFBr + HF.", "r²SCAN+rVV10": 4.17, "HSE06-D3(BJ)": 4.05, "rev-vdW-DF2": 3.86, "RPBE": 2.91, "ωB97M-V": 4.14}, {"member": "2", "note": "[Sr's share of the crystal] + 2 HBr → SrBr₂ + 2 HF.", "r²SCAN+rVV10": 3.82, "HSE06-D3(BJ)": 3.62, "rev-vdW-DF2": 3.64, "RPBE": 2.65, "ωB97M-V": 3.75}], "agreement": {"margin": 0.03, "all methods but RPBE": {"on_each_member's_sign": {"agree": 2, "disagree": 0}, "on_each_pair's_order": {"agree": 1, "disagree": 0}}, "all methods": {"on_each_member's_sign": {"agree": 2, "disagree": 0}, "on_each_pair's_order": {"agree": 1, "disagree": 0}}, "HSE06-D3(BJ) against r²SCAN+rVV10": {"on_each_member's_sign": {"agree": 2, "disagree": 0}, "on_each_pair's_order": {"agree": 1, "disagree": 0}, "mean_difference": -0.16, "mean_absolute_difference_as_percent_of_the_mean_size": 4.0, "mean_absolute_difference_in_changes_between_members_as_percent_of_their_mean_size": 22.9}, "rev-vdW-DF2 against r²SCAN+rVV10": {"on_each_member's_sign": {"agree": 2, "disagree": 0}, "on_each_pair's_order": {"agree": 1, "disagree": 0}, "mean_difference": -0.245, "mean_absolute_difference_as_percent_of_the_mean_size": 6.1, "mean_absolute_difference_in_changes_between_members_as_percent_of_their_mean_size": 37.1}, "ωB97M-V against r²SCAN+rVV10": {"on_each_member's_sign": {"agree": 2, "disagree": 0}, "on_each_pair's_order": {"agree": 1, "disagree": 0}, "mean_difference": -0.05, "mean_absolute_difference_as_percent_of_the_mean_size": 1.3, "mean_absolute_difference_in_changes_between_members_as_percent_of_their_mean_size": 11.4}, "RPBE against r²SCAN+rVV10": {"on_each_member's_sign": {"agree": 2, "disagree": 0}, "on_each_pair's_order": {"agree": 1, "disagree": 0}, "mean_difference": -1.21, "mean_absolute_difference_as_percent_of_the_mean_size": 30.4, "mean_absolute_difference_in_changes_between_members_as_percent_of_their_mean_size": 25.7}}}, {"quantity": "the energy to take up the last ligand from another reagent, in eV", "methods_and_checks": ["A model of a step in thermal atomic layer etching. Materials and reagents are varied systematically, so this pair needn't be a known or workable etch. Each value is the energy of its equation's right side less the left, so a large positive one is a very unfavourable step. What isn't in square brackets is a gas. Each gas is the one written molecule, though some would condense or form dimers, as those of Al and Ga do strongly. Plane-wave PAW DFT, with no zero-point terms. Learned potentials proposed the structures, r²SCAN+rVV10 converged them, and any other method is a single point on those. RPBE has no dispersion term, so can put a state that dispersion binds, as it does a large adsorbed molecule, far too high. This sort missed our check against the temperatures at which chlorosilanes and TiCl₄ begin to etch fluoride powders, which tests only an order. Over 17 cases, the energy of an atom's whole removal from one flat face in r²SCAN+rVV10 put 28 of 38 like pairs (74%) in the measured order, where the mark was 75% and chance gives 50%. Those cases rest on seven slabs, and no other ligand or sort of surface was tested. With two or more ligands on the atom, one search alone can miss a far lower form. "], "members": [{"member": "1", "note": "[surface] + SiBr₄ → [Sr with 1 Br] + SiFBr₃.", "r²SCAN+rVV10": -0.86, "HSE06-D3(BJ)": -0.9, "rev-vdW-DF2": -0.67, "RPBE": -0.52, "ωB97M-V": -0.87}, {"member": "2", "note": "[Sr with 1 Br] + SiBr₄ → [Sr with 2 Br] + SiFBr₃.", "r²SCAN+rVV10": -0.71, "HSE06-D3(BJ)": -0.77, "rev-vdW-DF2": -0.54, "RPBE": -0.39, "ωB97M-V": -0.73}], "agreement": {"margin": 0.03, "all methods but RPBE": {"on_each_member's_sign": {"agree": 2, "disagree": 0}, "on_each_pair's_order": {"agree": 1, "disagree": 0}}, "all methods": {"on_each_member's_sign": {"agree": 2, "disagree": 0}, "on_each_pair's_order": {"agree": 1, "disagree": 0}}, "HSE06-D3(BJ) against r²SCAN+rVV10": {"on_each_member's_sign": {"agree": 2, "disagree": 0}, "on_each_pair's_order": {"agree": 1, "disagree": 0}, "mean_difference": -0.05, "mean_absolute_difference_as_percent_of_the_mean_size": 6.4, "mean_absolute_difference_in_changes_between_members_as_percent_of_their_mean_size": 13.3}, "rev-vdW-DF2 against r²SCAN+rVV10": {"on_each_member's_sign": {"agree": 2, "disagree": 0}, "on_each_pair's_order": {"agree": 1, "disagree": 0}, "mean_difference": 0.18, "mean_absolute_difference_as_percent_of_the_mean_size": 22.9, "mean_absolute_difference_in_changes_between_members_as_percent_of_their_mean_size": 13.3}, "ωB97M-V against r²SCAN+rVV10": {"on_each_member's_sign": {"agree": 2, "disagree": 0}, "on_each_pair's_order": {"agree": 1, "disagree": 0}, "mean_difference": -0.015, "mean_absolute_difference_as_percent_of_the_mean_size": 1.9, "mean_absolute_difference_in_changes_between_members_as_percent_of_their_mean_size": 6.7}, "RPBE against r²SCAN+rVV10": {"on_each_member's_sign": {"agree": 2, "disagree": 0}, "on_each_pair's_order": {"agree": 1, "disagree": 0}, "mean_difference": 0.33, "mean_absolute_difference_as_percent_of_the_mean_size": 42.0, "mean_absolute_difference_in_changes_between_members_as_percent_of_their_mean_size": 13.3}}}, {"quantity": "the energy of the whole removal from this site by that reagent, in eV", "methods_and_checks": ["A model of a step in thermal atomic layer etching. Materials and reagents are varied systematically, so this pair needn't be a known or workable etch. Each value is the energy of its equation's right side less the left, so a large positive one is a very unfavourable step. What isn't in square brackets is a gas. Each gas is the one written molecule, though some would condense or form dimers, as those of Al and Ga do strongly. Plane-wave PAW DFT, with no zero-point terms. Learned potentials proposed the structures, r²SCAN+rVV10 converged them, and any other method is a single point on those. RPBE has no dispersion term, so can put a state that dispersion binds, as it does a large adsorbed molecule, far too high. This sort missed our check against the temperatures at which chlorosilanes and TiCl₄ begin to etch fluoride powders, which tests only an order. Over 17 cases, the energy of an atom's whole removal from one flat face in r²SCAN+rVV10 put 28 of 38 like pairs (74%) in the measured order, where the mark was 75% and chance gives 50%. Those cases rest on seven slabs, and no other ligand or sort of surface was tested. With two or more ligands on the atom, one search alone can miss a far lower form. "], "members": [{"member": "1", "note": "[surface] + SiBr₄ → [vacancy] + SrFBr + SiFBr₃.", "r²SCAN+rVV10": 5.78, "HSE06-D3(BJ)": 5.71, "rev-vdW-DF2": 5.4, "RPBE": 4.22, "ωB97M-V": 5.84}, {"member": "2", "note": "[surface] + 2 SiBr₄ → [vacancy] + SrBr₂ + 2 SiFBr₃.", "r²SCAN+rVV10": 4.88, "HSE06-D3(BJ)": 4.88, "rev-vdW-DF2": 4.69, "RPBE": 3.5, "ωB97M-V": 4.92}], "agreement": {"margin": 0.03, "all methods but RPBE": {"on_each_member's_sign": {"agree": 2, "disagree": 0}, "on_each_pair's_order": {"agree": 1, "disagree": 0}}, "all methods": {"on_each_member's_sign": {"agree": 2, "disagree": 0}, "on_each_pair's_order": {"agree": 1, "disagree": 0}}, "HSE06-D3(BJ) against r²SCAN+rVV10": {"on_each_member's_sign": {"agree": 2, "disagree": 0}, "on_each_pair's_order": {"agree": 1, "disagree": 0}, "mean_difference": -0.035, "mean_absolute_difference_as_percent_of_the_mean_size": 0.7, "mean_absolute_difference_in_changes_between_members_as_percent_of_their_mean_size": 7.8}, "rev-vdW-DF2 against r²SCAN+rVV10": {"on_each_member's_sign": {"agree": 2, "disagree": 0}, "on_each_pair's_order": {"agree": 1, "disagree": 0}, "mean_difference": -0.285, "mean_absolute_difference_as_percent_of_the_mean_size": 5.3, "mean_absolute_difference_in_changes_between_members_as_percent_of_their_mean_size": 21.1}, "ωB97M-V against r²SCAN+rVV10": {"on_each_member's_sign": {"agree": 2, "disagree": 0}, "on_each_pair's_order": {"agree": 1, "disagree": 0}, "mean_difference": 0.05, "mean_absolute_difference_as_percent_of_the_mean_size": 0.9, "mean_absolute_difference_in_changes_between_members_as_percent_of_their_mean_size": 2.2}, "RPBE against r²SCAN+rVV10": {"on_each_member's_sign": {"agree": 2, "disagree": 0}, "on_each_pair's_order": {"agree": 1, "disagree": 0}, "mean_difference": -1.47, "mean_absolute_difference_as_percent_of_the_mean_size": 27.6, "mean_absolute_difference_in_changes_between_members_as_percent_of_their_mean_size": 20.0}}}]}